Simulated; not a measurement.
{"formula": "MgS", "space_group": "R3m", "property": "lattice thermal conductivity", "of": {"temperature_K": 300}, "method": {"name": "the phonons' Boltzmann equation with three-phonon, four-phonon and isotope scattering, and wave-like tunnelling between branches, on forces from r²SCAN", "program": "The DFT code, phono3py 4.13 and FourPhonon 1.3, with our own scripts for the force constants", "known_error": "In our test of r²SCAN near 300 K on 44 crystals that are bonded in three dimensions, it lay typically 13% above single crystals' measured values and 50% above polycrystals', and one in ten was off by a factor of 2."}, "notes": ["The conductivity is a mean over directions, for the perfect lattice as it is at 0 K, whether or not that survives to this temperature.", "The force constants were fitted to the forces in 170 randomly displaced supercells, with Born charges found by perturbation theory with r²SCAN.", "The strongest bonds set the cubic forces' share, which says little of a loosely held atom.", "The carriers' medians are weighted by the heat that each mode carries, and that of the free path needn't be the product of the other two. These medians follow whichever modes still carry the heat, so more scattering can raise them.", "Branches are counted from the lowest at each wavevector.", "The phonons' mesh has 1,521 wavevectors, and a listed mode's share of the heat is that of all its equivalent wavevectors together. The modes nearest Γ also stand for the longer waves that the mesh misses, so their shares, and those of the lowest frequencies, depend on the mesh.", "Tunnelling between branches is in the conductivity, and is left out of the shares of the heat and of the medians.", "The grains' walls are taken to scatter every phonon. The values by axis within one grain include tunnelling.", "An element's sites are numbered in the order in which the structure lists them.", "Wavevectors q are in the reciprocal axes of the conventional cell.", "The remaining notes are on the crystal's structure and ground state.", "The gap in r²SCAN is typically 20 to 30% too narrow, by our tests."], "values": {"conductivity_W_per_m_K": 32, "conductivity_by_axis_W_per_m_K": {"a": 34, "b": 34, "c": 29}, "isotopically_pure_conductivity_W_per_m_K": 34, "conductivity_in_100_nm_grains_W_per_m_K": 17, "conductivity_by_axis_within_one_100_nm_grain_W_per_m_K": {"a": 18, "b": 18, "c": 16}, "frequency_below_which_heat_is_carried_in_100_nm_grains_cm-1": {"50%": 118, "90%": 215}, "percent_of_heat_by_the_lowest_three_branches_in_100_nm_grains": 32, "lattice_thermal_diffusivity_mm2_per_s": 20, "isochoric_heat_capacity_MJ_per_m3_K": 1.6, "heat_carriers": {"median_free_path_nm": 67, "median_speed_km_per_s": 3.3, "median_lifetime_ps": 18, "percent_of_heat_capacity_that_carries_half_the_heat": 4.2}, "frequency_below_which_heat_is_carried_cm-1": {"50%": 93, "90%": 171}, "percent_of_heat_by_frequency_cm-1": {"0 to 25": 5, "25 to 50": 17, "50 to 75": 18, "75 to 100": 14, "100 to 125": 16, "125 to 150": 14, "150 to 175": 6, "175 to 200": 3, "200 to 225": 2, "225 to 250": 1, "over 250": 4}, "percent_of_heat_by_branch": {"1": 14, "2": 16, "3": 18, "4": 8, "5": 8, "6": 5, "7 to 24": 31}, "modes_that_carry_the_most_heat": [{"branch": 3, "at": "q = (1/13, 0, 0)", "equivalent_wavevectors": 6, "frequency_cm-1": 49, "speed_km_per_s": 6.7, "lifetime_ps": 120, "percent_of_heat": 3.5}, {"branch": 3, "at": "q = (1/13, 0, 1/3)", "equivalent_wavevectors": 6, "frequency_cm-1": 50, "speed_km_per_s": 6.3, "lifetime_ps": 110, "percent_of_heat": 2.6}, {"branch": 3, "at": "q = (0, 1/13, 1/3)", "equivalent_wavevectors": 6, "frequency_cm-1": 55, "speed_km_per_s": 6.8, "lifetime_ps": 75, "percent_of_heat": 2.0}, {"branch": 4, "at": "q = (1/13, 0, 2/3)", "equivalent_wavevectors": 6, "frequency_cm-1": 57, "speed_km_per_s": 6.1, "lifetime_ps": 78, "percent_of_heat": 1.3}, {"branch": 2, "at": "q = (1/13, 0, 1/3)", "equivalent_wavevectors": 6, "frequency_cm-1": 27, "speed_km_per_s": 3.4, "lifetime_ps": 180, "percent_of_heat": 1.1}, {"branch": 3, "at": "q = (0, 0, 1/3)", "equivalent_wavevectors": 2, "frequency_cm-1": 20, "speed_km_per_s": 7.0, "lifetime_ps": 350, "percent_of_heat": 1.1}, {"branch": 2, "at": "q = (1/13, 0, 0)", "equivalent_wavevectors": 6, "frequency_cm-1": 23, "speed_km_per_s": 3.2, "lifetime_ps": 160, "percent_of_heat": 1.1}, {"branch": 3, "at": "q = (0, 1/13, 2/3)", "equivalent_wavevectors": 6, "frequency_cm-1": 62, "speed_km_per_s": 6.6, "lifetime_ps": 55, "percent_of_heat": 1.1}], "heat_capacity_weighted_anharmonic_linewidth_percent_of_frequency": 0.63, "cubic_forces_at_classical_thermal_displacements_percent_of_harmonic": 21, "four_phonon_percent_of_heat_carrying_phonons_scattering": 13, "tunnelling_percent_of_conductivity": 1}, "structure": {"cell": {"a": 4.015, "c": 39.012}, "sites": [["Mg", "3a", 0, 0, 0], ["Mg", "3a", 0, 0, 0.1662], ["Mg", "3a", 0, 0, 0.4164], ["Mg", "3a", 0, 0, 0.5831], ["S", "3a", 0, 0, 0.1033], ["S", "3a", 0, 0, 0.3536], ["S", "3a", 0, 0, 0.5201], ["S", "3a", 0, 0, 0.937]], "relaxed_in": "r²SCAN", "starting_structure": "a calculated one from the Alexandria database"}, "ground_state": {"method": "r²SCAN", "program": "dft", "energy_above_hull_meV_per_atom": 27, "magnetic_order": "none"}, "notes_on_the_results": {"notes": ["The conductivity would be 16% higher without four-phonon scattering, and 6% lower in the relaxation-time approximation.", "Our own correction for the longest sound waves, which phono3py's mesh samples poorly, gives 6% of the conductivity.", "By the fitted force constants, the lowest optical mode at Γ is 67 cm⁻¹, moving the atoms mostly perpendicular to c, with 56% of its kinetic energy on S (26% on S4 and 22% on S1) and 44% on Mg (20% on Mg4 and 16% on Mg3); and the lowest mode of the waves that double the cell, at q = (0, 0, 3/2), is 37 cm⁻¹, moving the atoms mostly perpendicular to c, with 57% of its kinetic energy on S (25% on S1 and 23% on S3) and 43% on Mg (19% on Mg3 and 18% on Mg2). Under 40 cm⁻¹ the fit can be off by tens of cm⁻¹, and can hide a weak instability. A mode can be low because its atoms are heavy, so these shares needn't show which atom is held most loosely.", "A separate calculation of its harmonic spectrum, by frozen waves, found no imaginary mode at its own wavevectors.", "The remaining notes are on the crystal's structure and ground state.", "The crystal lies 27 meV per atom above another structure of this formula, a measured one (COD 9008672) in space group Fm-3m."]}, "run_times": {"this_property": ["Drawing of randomly displaced supercells: 1 s on 4 vCPUs (AMD EPYC).", "r²SCAN single point, 90 runs: from 6 s (40 atoms, 8 k-points) to 15 s (40 atoms, 12 k-points) on 16 vCPUs (AMD EPYC), summing to 14 min.", "r²SCAN single point, 84 runs: from 13 s (24 atoms, 18 k-points) to 22 s (32 atoms, 12 k-points) on 4 vCPUs (AMD EPYC), summing to 23 min.", "r²SCAN DFPT permittivity and Born charges with their ground state (8 atoms, 64 k-points, further k-points of its own for the field's response): 26 s on 4 vCPUs (AMD EPYC).", "phono3py and FourPhonon, phonon Boltzmann transport with three-phonon scattering and randomly sampled four-phonon processes, after a fit of force constants to given forces (8 atoms, 1,521 three-phonon q-points): 2.6 min on 16 vCPUs (Intel Xeon).", "Together these used 5.9 vCPU-hours."]}}